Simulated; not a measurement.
{"formula": "Ba3Mg9Ag2", "space_group": "Immm", "property": "plasma frequency and Fermi velocity", "method": {"name": "r²SCAN", "program": "The DFT code and BoltzTraP2 26.3.1", "known_error": "In our tests on 28 metals, its plasma frequencies missed the measured ones by 13% in the median and were mostly too high, most of all in the magnets Fe and FeSn, at 1.7 and 2.6 times the measured."}, "notes": ["BoltzTraP2 interpolated the bands from 1642 irreducible k-points. The sums over the Fermi surface are at 300 K, without spin–orbit coupling. The plasma frequency is Drude's, unscreened. All electrons are taken to have one mean free path λ, which isn't calculated. Correlations that make electrons heavier are left out."], "structure": {"cell": {"a": 5.122, "b": 11.328, "c": 14.383}, "sites": [["Ba", "2a", 0, 0, 0], ["Ba", "4i", 0, 0, 0.3112], ["Mg", "2d", 0.5, 0, 0.5], ["Mg", "8l", 0, 0.2827, 0.1103], ["Mg", "8l", 0, 0.3449, 0.3275], ["Ag", "4h", 0, 0.2197, 0.5]], "relaxed_in": "r²SCAN", "starting_structure": "a calculated one from the Alexandria database"}, "values": {"plasma_frequency_eV": 3.13, "rms_fermi_velocity_1e5_m_per_s": 4.17, "resistivity_times_mean_free_path_1e-16_ohm_m2": 23.8, "lowest_plasma_frequency_eV": 2.77, "highest_plasma_frequency_eV": 3.55, "resistivity_times_mean_free_path_along_best_axis_1e-16_ohm_m2": 19.9, "resistivity_times_mean_free_path_along_worst_axis_1e-16_ohm_m2": 28.4}, "ground_state": {"method": "r²SCAN", "program": "dft", "energy_above_hull_meV_per_atom": 95, "magnetic_order": "none"}, "notes_on_the_results": {"notes": ["The plasma frequency is 3.55 eV along a, 3.01 along c and 2.77 along b, with a root mean square of 3.13. On their own k-mesh, these sums have 0.64 states per eV and atom at the Fermi level.", "The resistivity times λ is 19.9 × 10⁻¹⁶ Ω m² along a, 24.8 along c and 28.4 along b, with a harmonic mean of 23.8."]}, "run_times": {"this_property": ["r²SCAN single point with band energies, 10 runs (14 atoms, 135 k-points): from 20 s (bands at 44 k-points) to 89 s (bands at 821 k-points) on 16 vCPUs (Intel Xeon), summing to 8.5 min.", "BoltzTraP2, band interpolation and Boltzmann transport, 5 runs (14 atoms, 9 bands): from 2 s (44 irreducible k-points) to 16 s (1,642 irreducible k-points) on 4 vCPUs (AMD EPYC), summing to 29 s.", "Together these used 2.3 vCPU-hours."]}}